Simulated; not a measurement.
{"material": "amorphous SrTiO₃", "defect": "As in place of Ti", "method": "These results are calculated by density functional theory, in the hybrid HSE06 unless a key names another functional. The film is modelled by 6 periodic cells, with no surface, which were chosen from 8 for a low energy and a wide gap. First the learned potential PET-MAD-S 1.6 quenched them from the melt at about 60 K/ps, with springs to keep hot anions from pairing. r²SCAN then aged each by keeping whichever of over 100 local disturbances lowered it, and r²SCAN+rVV10 relaxed it to zero stress. Plain r²SCAN then relaxed its atoms once more. Each site is a random Ti atom of a cell. The film only relaxes about the defect, and isn't melted or annealed with it, so an impurity that was there during growth may be bonded otherwise. Our plane-wave PAW DFT code relaxed each charge at fixed volume and spin, first in r²SCAN (500 eV) from distorted starts and from the neighbouring charges' structures, and then in HSE06 (450 eV) from the best of those, at Γ. Spin–orbit coupling and zero-point motion are left out. Charged cells have Kumagai and Oba's correction, and vertical levels that of Gake et al., both in our own code, with the film's dielectric constants from perturbation theory in r²SCAN, at Γ in one to three of its cells.", "known_error": "In our tests, mostly on vacancies, H and main-group guests in oxides and nitrides, a site's thermodynamic level in HSE06 moved by 0.05 eV in VASP at the same structures (root mean square), by 0.2 in a cell four times as large, and by 0.2 with 60% more starts, which moved a mean of six sites by 0.1. Most hardly moved, and a few by 1 eV or more. Those starts moved HSE06's vertical levels by 0.4 eV, and formation energies in both HSE06 and r²SCAN by 0.2, apart from two sites in Si₃N₄. Where we compared them, HSE06's gaps of such cells lay from about 1.5 eV under measured ones (SiO₂ and AlN) to about 1 over (Nb₂O₅), so whether a level near an edge is in a real film's gap isn't settled.", "check_against_measurements": "In HSE06, eleven vertical levels in amorphous oxides were 0.9 eV from measured absorption, photoemission and detrapping energies (root mean square), which misses our bar of 0.6, though an absorption also has the attraction that these leave out. The error in a change was 1.2 eV, against 2.1 for predicting none. HSE06's thermodynamic levels in two silicate glasses failed against redox potentials in melts: under 80% of pairs were in order, and changes were worse than predicting none. A melt compensates each charge and these cells don't, and the errors follow the defect's charge, by about 1 eV for each unit.", "definitions": "A level is the Fermi level at which two relaxed charges are equal in energy, whatever barrier lies between them. A vertical level keeps the atoms of its first charge, and has no attraction between electron and hole. Each method's edges are its own highest filled and lowest empty levels of the same cell with nothing added. They can be tail states, and they and the film's own traps can lie on the miscoordinated atoms that a fast quench leaves. U is the level at which a charge gains an electron less that at which it loses one. It is given only at sites where every carrier is on or beside the defect, and the spin on the As changes in both steps with no bond between anions made or broken, so its mean needn't be the difference of the mean levels. A carrier counts as spread if under about half of it lies in a sphere of 15 atoms' volume. So small a cell can't hold a shallow, hydrogen-like state. A state with no unpaired electron is spin-restricted. Each method has its own state of each charge, which is the lowest that it found, except that one with a spread carrier has to be 0.7 eV lower to count, and one with a carrier trapped elsewhere 0.5 eV. Charges that weren't tried can be lower, as the film itself can trap further carriers. A bond is any contact within 0.45 Å of the covalent radii's sum that no third atom bridges at over 80°. Formation energies have the Fermi level at the method's own valence edge, and exchange atoms with black As and ω-Ti. They leave out what the glass itself gained, where undoing the defect shows a gain. If the As held all the change, its formal valence would be the charge plus 4.", "charges_tried": ["+1", "0", "−1"], "sites": 6, "levels": [{"charges": "+1/0", "above_valence_edge_in_hse06_ev": {"mean": 3.86, "standard_deviation": 0.23, "sites": 6}, "below_conduction_edge_in_hse06_ev": {"mean": 0.94, "standard_deviation": 0.3, "sites": 6}, "above_valence_edge_by_site_in_hse06_ev": [3.82, 3.51, 3.97, 4.1, 4.09, 3.69], "above_valence_edge_in_r2scan_ev": {"mean": 2.91, "standard_deviation": 0.26, "sites": 6}}, {"charges": "0/−1", "above_valence_edge_in_hse06_ev": {"mean": 2.19, "standard_deviation": 0.24, "sites": 6}, "below_conduction_edge_in_hse06_ev": {"mean": 2.61, "standard_deviation": 0.22, "sites": 6}, "above_valence_edge_by_site_in_hse06_ev": [2.08, 2.34, 2.24, 1.81, 2.51, 2.17], "above_valence_edge_in_r2scan_ev": {"mean": 1.46, "standard_deviation": 0.29, "sites": 6}}, {"charges": "+1/−1", "above_valence_edge_in_hse06_ev": {"mean": 3.03, "standard_deviation": 0.15, "sites": 6}, "below_conduction_edge_in_hse06_ev": {"mean": 1.78, "standard_deviation": 0.19, "sites": 6}, "above_valence_edge_by_site_in_hse06_ev": [2.95, 2.92, 3.1, 2.96, 3.3, 2.93], "above_valence_edge_in_r2scan_ev": {"mean": 2.19, "standard_deviation": 0.19, "sites": 6}}], "vertical_levels": [{"from_charge": "0", "to_charge": "+1", "above_valence_edge_in_hse06_ev": {"mean": 1.3, "standard_deviation": 0.43, "sites": 6}, "below_conduction_edge_in_hse06_ev": {"mean": 3.5, "standard_deviation": 0.48, "sites": 6}, "above_valence_edge_by_site_in_hse06_ev": [0.84, 1.16, 1.89, 0.93, 1.77, 1.24]}, {"from_charge": "0", "to_charge": "−1", "above_valence_edge_in_hse06_ev": {"mean": 4.17, "standard_deviation": 0.18, "sites": 6}, "below_conduction_edge_in_hse06_ev": {"mean": 0.63, "standard_deviation": 0.29, "sites": 6}, "above_valence_edge_by_site_in_hse06_ev": [3.9, 4.11, 4.44, 4.13, 4.2, 4.26]}, {"from_charge": "−1", "to_charge": "0", "above_valence_edge_in_hse06_ev": {"mean": 0.5, "standard_deviation": 0.22, "sites": 6}, "below_conduction_edge_in_hse06_ev": {"mean": 4.3, "standard_deviation": 0.19, "sites": 6}, "above_valence_edge_by_site_in_hse06_ev": [0.52, 0.63, 0.46, 0.14, 0.79, 0.48]}], "u_by_charge_in_hse06_ev": {"0": {"mean": -1.67, "standard_deviation": 0.37, "sites": 6}}, "states_in_hse06": [{"charge": "+1", "sites_where_it_is_the_lowest_of_the_charges_tried_somewhere_in_the_gap": 6, "sites_by_unpaired_electrons": {"0": 6}, "bonds_of_the_added_As": {"O": {"mean_number": 4.7, "mean_length_angstrom": 1.75}}, "formation_energy_in_r2scan_ev": {"mean": 4.09, "standard_deviation": 0.35, "sites": 6}}, {"charge": "0", "sites_by_where_its_carriers_lie": {"on or beside the defect": 6}, "sites_where_it_is_the_lowest_of_the_charges_tried_somewhere_in_the_gap": 0, "sites_by_unpaired_electrons": {"1": 6}, "sites_by_element_with_most_spin": {"As": 6}, "spin_on_the_added_As_where_the_state_has_unpaired_electrons": {"mean": 0.35, "standard_deviation": 0.03, "sites": 6}, "bonds_of_the_added_As": {"O": {"mean_number": 4.2, "mean_length_angstrom": 1.83}}, "formation_energy_in_r2scan_ev": {"mean": 7.0, "standard_deviation": 0.3, "sites": 6}}, {"charge": "−1", "sites_by_where_its_carriers_lie": {"on or beside the defect": 6}, "sites_where_it_is_the_lowest_of_the_charges_tried_somewhere_in_the_gap": 6, "sites_by_unpaired_electrons": {"0": 6}, "bonds_of_the_added_As": {"O": {"mean_number": 3.0, "mean_length_angstrom": 1.79}, "Sr": {"mean_number": 0.3, "mean_length_angstrom": 3.29}, "Ti": {"mean_number": 0.2, "mean_length_angstrom": 3.02}}, "formation_energy_in_r2scan_ev": {"mean": 8.47, "standard_deviation": 0.55, "sites": 6}}], "film": {"cells": 6, "atoms_in_a_cell": {"O": 63, "Sr": 21, "Ti": 21}, "atoms_of_all_its_cells_by_number_of_bonds_in_r2scan": {"O": {"2": 2, "3": 56, "4": 251, "5": 65, "6": 4}, "Sr": {"4": 1, "5": 1, "6": 40, "7": 49, "8": 28, "9": 6, "11": 1}, "Ti": {"4": 16, "5": 76, "6": 34}}, "density_in_r2scan_rvv10_g_per_cm3": 4.22, "static_dielectric_constant_in_r2scan": 15.33, "electronic_dielectric_constant_in_r2scan": 3.77, "gap_in_hse06_ev": 4.81, "gap_in_r2scan_ev": 3.46, "cells_found_to_trap_one_hole_stably_with_nothing_added_in_hse06": "6 of 6", "level_of_that_hole_above_valence_edge_in_hse06_ev": {"mean": 0.97, "standard_deviation": 0.1, "sites": 6}, "cells_found_to_trap_one_electron_stably_with_nothing_added_in_hse06": "6 of 6", "level_of_that_electron_above_valence_edge_in_hse06_ev": {"mean": 4.03, "standard_deviation": 0.15, "sites": 6}}, "run_times": ["a batch of r²SCAN relaxations in our DFT code, 96 runs (105 atoms): 13 to 556 s each on 16 vCPUs (AMD EPYC, Intel Xeon).", "a batch of HSE06 relaxations in our DFT code, 33 runs (105 atoms): 47 to 293 s each on 16 vCPUs (AMD EPYC).", "a batch of HSE06 single points in our DFT code, 6 runs (105 atoms): 130 to 211 s each on 16 vCPUs (AMD EPYC)."]}